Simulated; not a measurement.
{"formula": "Cr3Si", "space_group": "Pm-3n", "property": "electron–phonon coupling and superconductivity", "method": {"name": "An attempt at harmonic phonons and their coupling to the electrons by linear response in r²SCAN, without spin–orbit coupling, and then at the isotropic Eliashberg equations, with an assumed μ* of 0.13, the conventional value (arXiv:cond-mat/9604124), which we take at the phonons' root mean square energy", "program": "dft", "known_error": "In our tests on 39 superconductors it gave 0.3 to 5.5 times the measured transition temperature, and typically 1.3 times, on 20 its λ was typically 1.5 times the value inferred from experiment, and a few metals that hardly superconduct, or don't, got transitions of up to 12 K."}, "notes": ["In our test, V and two compounds of Ni got three to five times their measured transitions, and other crystals that are rich in V, Cr or Ni may too.", "The remaining notes are on the crystal's structure and ground state.", "r²SCAN can give a metal moments that are too large, or that the real one lacks, and can choose the wrong order."], "caution": "Some of these results are doubtful; see the notes after them.", "structure": {"cell": {"a": 4.509}, "sites": [["Cr", "6c", 0.25, 0, 0.5], ["Si", "2a", 0, 0, 0]], "relaxed_in": "r²SCAN", "starting_structure": "a measured one from the Crystallography Open Database"}, "values": {"electron_phonon_coupling_lambda": null, "superconducting_temperature_K": null}, "ground_state": {"method": "r²SCAN", "program": "dft", "energy_above_hull_meV_per_atom": 0, "magnetic_order": "antiferromagnetic"}, "notes_on_the_results": {"notes": ["No value is given. The ground state has moments, which a run in PBEsol didn't keep, and this calculation is of the crystal without them.", "The run's numbers follow all the same. They may be far off.", "The DFT code relaxed the crystal again in r²SCAN, where its volume is 1.9% smaller. Linear response gave its harmonic phonons and their coupling to the electrons, on a mesh that stands for a supercell 13 Å wide. The electrons' smearing of 0.4 eV, with which the phonons were calculated, can hide a weak charge-density wave. For the sums over the Fermi surface, the phonons and their coupling were interpolated onto a much denser mesh.", "Coupling: λ = 0.39, with 0.65 states per eV per atom at r²SCAN's Fermi level. The phonons that couple have a logarithmic mean of 33.4 meV and a root mean square of 34.7 meV, so λ⟨ω²⟩ = 470 meV². That product goes inversely as the mass of the atoms that move, so it weighs light atoms most, and compares the strength of scattering only between crystals of like masses. The highest phonon is 53.4 meV.", "Phonons under 34.3 meV give half of λ. By wavevector, the 42% of the zone that couples most strongly gives half. The three lowest of the 24 branches give 10%. By the atoms that move, Cr gives 0.34 and Si gives 0.05.", "Transition: the isotropic Eliashberg equations give 0.51 K with an assumed repulsion of μ* = 0.13 at the phonons' root mean square energy, 1.3 K with 0.10 and 0.15 K with 0.16. McMillan's formula gives 0.56 K, and Allen and Dynes's 0.57 K.", "The anisotropic equations, which let the gap vary over the Fermi surface as it can in a clean crystal, and follow the density of states away from the Fermi level, give 0.62 K. At a quarter of that temperature, the middle 90% of the states at the Fermi level have gaps of 0.062 to 0.108 meV, a spread of 52% of their mean. With a transition under 1 K, that spread is unsure, and isn't among the values.", "The coupling makes the electrons 1 + λ = 1.39 times as heavy, and with that their heat capacity over the temperature is γ = 8.55 mJ/(mol K²) per formula unit. The bands alone give a plasma energy of E = 4.9 eV and a Fermi speed of v = 0.40 × 10⁶ m/s, in the mean over directions. Without defects, the London penetration depth is then ħc√(1 + λ)/E = 47 nm. Mitrović's fit gives a superconducting gap of Δ = 0.0782 meV for the isotropic transition, and so a coherence length of ħv/(πΔ(1 + λ)) = 767 nm.", "With an eighth of the points on the mesh for the Fermi surface, λ comes out 7% lower, and the transition 0.2 K lower. That is usually mostly the coarser mesh's own error, and no error bar. The full mesh's density of states is within 3% of the converged one. The phonons' own mesh wasn't refined. The phonons were calculated directly at none of the wavevectors that would double the primitive cell, so an instability there could be missed.", "The remaining notes are on the crystal's structure and ground state.", "Learned potentials relaxed some other structures of this formula and put them higher, and DFT didn't calculate them, so one may still be lower.", "In its magnetic order, a distortion strains the crystal by up to 0.4%, which is averaged out in the structure that is given."]}, "run_times": {"this_property": ["r²SCAN single point, 2 runs (8 atoms): 5 s (5×5×5 k-mesh) and 6 s (11×11×11 k-mesh) on 4 vCPUs (AMD EPYC).", "r²SCAN relaxation (8 atoms, 500 k-points, 5 steps): 7 s on 4 vCPUs (AMD EPYC).", "r²SCAN DFPT electron–phonon coupling with its ground state, Boltzmann resistivity and Eliashberg equations (8 atoms, 6×6×6 k-mesh, 3×3×3 q-mesh, 18×18×18 fine k- and q-mesh): 44 min on 16 vCPUs (AMD EPYC).", "Together these used 12 vCPU-hours."]}}